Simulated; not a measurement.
{"formula": "Hf2InN", "space_group": "R3m", "property": "Bader charges", "method": {"name": "r²SCAN, with Bader's analysis of the density", "program": "our DFT code", "known_error": "In our tests on over 100 crystals, our DFT code's and VASP's mean charges of an element differed by 0.01 e in the median, and by about 0.3 e at most, in perchlorates, where our DFT code's match a calculation with all the electrons."}, "notes": ["Sites are numbered by element in the order of the structure's list, and are given only where an element's atoms differ by 0.05 e or more.", "A Bader charge is not an oxidation state: in a salt it's usually smaller, and in an alloy it also counts how the atoms share the space.", "Our own script averages the atoms' charges, and gives any maximum of the density on a bond between two like atoms of a non-metal or metalloid to those atoms.", "Electrons between the atoms, as in an electride, count as an atom's unless the density has a maximum there.", "The values leave out spin–orbit coupling."], "caution": "The crystal's structure or ground state is in some doubt; see the notes after the results.", "values": {"mean_charges_e": {"Hf": 1.42, "In": -0.85, "N": -1.99}, "charges_of_unlike_sites_e": {"Hf1": 1.49, "Hf2": 1.35}, "mean_basin_volumes_Å3": {"Hf": 14.9, "In": 25.3, "N": 11.8}}, "structure": {"cell": {"a": 3.228, "c": 22.304}, "sites": [["Hf", "3a", 0, 0, 0], ["Hf", "3a", 0, 0, 0.2207], ["In", "3a", 0, 0, 0.4433], ["N", "3a", 0, 0, 0.6116]], "relaxed_in": "r²SCAN", "starting_structure": "a calculated one from the Alexandria database"}, "ground_state": {"method": "r²SCAN", "program": "our DFT code", "energy_above_hull_meV_per_atom": 15, "magnetic_order": "none"}, "notes_on_the_results": {"notes": ["The remaining notes are on the crystal's structure and ground state.", "The crystal lies 15 meV per atom above another structure of this formula, one built by analogy with a form of Zr₂InN, in space group P6_3/mmc."]}, "run_times": {"this_property": ["Our DFT code, r²SCAN single point with Bader charges (4 atoms, 3,267 k-points): 42 s on 4 vCPUs (AMD EPYC)."]}}